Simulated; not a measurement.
{"material": "amorphous Si₂₈Te₇₂", "nominal_atomic_percent": {"Si": 28.0, "Te": 72.0}, "how_its_cells_were_made": "A learned potential (a NEP) cooled 6 melts of about 100 atoms (starting temperature 1200 K) at 0.7 K/ps, under 0.3 GPa, and another, PET-MAD, annealed them. VASP, in r²SCAN+rVV10 without spin, then relaxed each glass's atoms and volume at 0 K. The melts were cooled under a load, which was chosen to bring six trial glasses near their measured densities. So fast a quench leaves more disorder than a real glass has, and the composition may really crystallise or unmix.", "cells": 6, "density": {"method": "The volume that VASP's r²SCAN+rVV10 gave after the learned potential's quench.", "known_error": "It was about 4% under the measured density in 32 chalcogenide glasses and films.", "g_per_cm3": 4.55}, "thermal_conductivity": {"method": "Calculated by the harmonic theory of Allen and Feldman, in r²SCAN+rVV10 without spin, by our plane-wave PAW DFT code. That relaxed each cell's atoms again at its volume, to 0.003 eV/Å, and found its force constants by perturbation theory, at 300 eV and Γ. They were interpolated to 4×4×4 wavevectors, with the long-ranged forces of the Born charges. Those forces are left out in cell 4, where the filled and empty levels at that k-point, which may be a defect's, lie within 0.5 eV, and the levels there are smeared by 0.05 eV. A mode's diffusivity sums its couplings to the others by the heat flux, and we gave that sum's delta function a Gaussian's standard deviation of 0.31 to 0.32 meV, which is four spacings of the lower half of the modes. The modes have Bose–Einstein statistics, and the structure is frozen at every temperature. Anharmonicity, the long free paths of sound waves, any electrons' heat and a film's interfaces are left out.", "known_error": "It usually reads low, and it failed its check on changes. For about 35 chalcogenide glasses and films at room temperature, it gave a median of about 0.75 of the measured value, and 0.6 to 1.15 for eight in ten. Most bulk selenides read about 0.7, as did Ge₂Sb₂Te₅, the best-measured film, while one laboratory's films and two Te-rich glasses mostly read high. It followed the changes among bulk Ge–Ga–Se glasses, but among like tellurides it did worse than assuming none. Other temperatures are unchecked, and many such glasses soften or crystallise below 600 K.", "numerical_tests": "In tests on about ten chalcogenide cells, another k-point moved the value at 300 K by up to 4%, and the recommended 500 eV by about 1% at most. Leaving out the Born charges' forces lowered it by 2 to 6%. VASP's force constants, with our own sum, gave 7% more in one cell. Twice the atoms moved GeSe₂'s by −1 ± 3%.", "at_300_k_w_per_m_k": 0.109, "its_standard_error_over_the_cells": 0.001, "by_cell_at_300_k_w_per_m_k": {"1": 0.11, "2": 0.11, "3": 0.114, "4": 0.106, "5": 0.107, "6": 0.108}, "thermal_diffusivity_at_300_k_mm2_per_s": 0.103, "by_temperature_w_per_m_k": {"100 K": 0.0986, "150 K": 0.104, "200 K": 0.107, "250 K": 0.108, "300 K": 0.109, "400 K": 0.11, "500 K": 0.111, "600 K": 0.111}}, "minimum_thermal_conductivity": {"method": "Cahill and Pohl's formula, for comparison, with the speeds of sound from Voigt's averages of VASP's r²SCAN+rVV10 elastic constants. For those a learned potential proposed how the ions follow a strain.", "known_error": "It reads high. For about 35 chalcogenides, the value at 300 K was a median 1.3 times the measured one, and 1.1 to 2.1 for eight in ten. Such cells' Young's moduli average about 14% under the measured ones, so the speeds are probably a little low.", "longitudinal_and_transverse_speeds_km_per_s": [2.1, 1.14], "at_300_k_w_per_m_k": 0.22, "at_high_temperature_w_per_m_k": 0.22}, "thermodynamics": {"method": "Our harmonic sums over the same r²SCAN+rVV10 modes of our DFT code, at constant volume.", "known_error": "They weren't checked against measurements. They leave out anharmonicity, expansion, the glass transition and the configurational entropy.", "heat_capacity_j_per_g_k": {"100 K": 0.171, "150 K": 0.2, "200 K": 0.217, "250 K": 0.227, "300 K": 0.233, "400 K": 0.24, "500 K": 0.243, "600 K": 0.245}, "vibrational_entropy_at_300_k_j_per_k_and_mole_of_atoms": 43.0, "zero_point_energy_mev_per_atom": 28.7}, "vibrations": {"method": "Our sums over the same harmonic r²SCAN+rVV10 modes and Allen–Feldman diffusivities of our DFT code, with the cells pooled. A participation ratio is 1 where all atoms share a mode's energy equally.", "known_error": "They weren't checked against measurements. In four cells of various glasses, VASP's wavenumbers agreed within about 5 cm⁻¹ (root mean square). So small a cell describes the lowest band poorly, and overstates a localised mode's participation ratio.", "columns": ["per cent of the modes", "their mean diffusivity in mm²/s", "per cent of the conductivity at 300 K", "their mean participation ratio at Γ", "per cent of the infrared intensity at Γ, by the Born charges of cells 1, 2, 3, 5 and 6"], "by_wavenumber_per_cm": {"0 to 50": [21.6, 0.248, 55.7, 0.36, 1.5], "50 to 100": [30.6, 0.107, 33.6, 0.35, 4.2], "100 to 150": [12.9, 0.022, 2.9, 0.16, 3.6], "150 to 200": [7.1, 0.006, 0.4, 0.05, 3.3], "200 to 250": [1.7, 0.003, 0.0, 0.04, 2.8], "250 to 300": [1.7, 0.007, 0.1, 0.03, 7.1], "300 to 350": [11.3, 0.041, 3.9, 0.1, 53.8], "350 to 400": [10.9, 0.037, 3.3, 0.1, 21.6], "400 to 450": [0.9, 0.006, 0.0, 0.04, 1.3], "450 to 500": [1.4, 0.002, 0.0, 0.03, 0.7], "500 to 550": [0.1, 0.0, 0.0, 0.03, 0.0]}}, "dielectric_response": {"method": "Perturbation theory in r²SCAN+rVV10 by our DFT code, on one shifted k-point, with the ions' part from the harmonic modes at Γ. One soft mode can dominate that part in a cell, so these are medians over cells 1, 2, 3, 5 and 6.", "known_error": "These weren't checked against measurements, and defect levels in a quenched cell's gap can inflate them. In 99 chalcogenide cells the electronic constant was a median 6% above that of a method in VASP, and the static one 9%. In cells 1, 5 and 6, the program warned that the k-points may be too few for this response.", "electronic_dielectric_constant": 8.91, "static_dielectric_constant": 12.4, "mean_born_charges_e": {"Si": 1.8, "Te": -0.7}}, "run_times": ["r²SCAN+rVV10 relaxation, perturbation theory with a field and Allen–Feldman sums in our DFT code, 5 runs (100 atoms): 1,943 to 2,950 s each on 16 vCPUs (AMD EPYC).", "r²SCAN+rVV10 relaxation, perturbation theory and Allen–Feldman sums in our DFT code (100 atoms): 2,321 s on 16 vCPUs (AMD EPYC)."]}